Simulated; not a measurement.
{"formula": "CaSe", "space_group": "Fm-3m", "property": "the band gap in LAK, TASK, mTASK or HLE17, semilocal stand-ins for a hybrid", "method": {"name": "a meta-GGA made for gaps, starting from the crystal as relaxed in r²SCAN+rVV10", "program": "VASP 6.6.1", "settings": {"functional": "LAK"}, "run_in": "LAK", "in_general": "Each meta-GGA is self-consistent on the ground state's structure and magnetic order, without spin–orbit coupling. In our tests against measured gaps, mean errors for s–p semiconductors and wide-gap insulators were: TASK +0.1 and −0.5 eV, mTASK +0.4 and +0.5, LAK −0.2 and −2.4, HLE17 −0.3 and −1.7, and r²SCAN −0.6 and −2.5. All were low for oxides with empty d shells, and TASK averaged −0.7 in oxides and fluorides. VASP gives the levels, and our own scripts find the band edges. Any check in GPAW calls Libxc through a wrapper of our own for LAK and HLE17, and makes some of its PAW files afresh."}, "structure": {"cell": {"a": 5.909}, "sites": [["Ca", "4a", 0, 0, 0], ["Se", "4b", 0.5, 0.5, 0.5]], "relaxed_in": "r²SCAN+rVV10", "starting_structure": "a measured one from the Crystallography Open Database"}, "values": {"band_gap_in_LAK_in_eV": 2.74, "excess_of_the_least_direct_gap_over_the_band_gap_in_LAK_in_eV": 0.93}, "notes_on_the_results": {"notes": ["Band gap in LAK, by VASP, on the structure that r²SCAN+rVV10 gave: 2.74 eV, indirect, from Γ to X. The least direct gap is 3.67 eV, at X.", "Band gap in r²SCAN+rVV10 itself, by our DFT code in the ground state: 2.45 eV, indirect, from Γ to X."]}, "run_times": {"this_calculation": ["VASP, LAK ground state and band-edge search (2 atoms, 6×6×6 k-mesh): 23 s on 16 vCPUs (AMD EPYC)."]}}